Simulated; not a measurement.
{"formula": "Pd4Ag2Au3", "space_group": "C2/m", "property": "Bader charges", "method": {"name": "r²SCAN, with Bader's analysis of the density", "program": "our DFT code", "known_error": "In our tests on over 100 crystals, our DFT code's and VASP's mean charges of an element differed by 0.01 e in the median, and by about 0.3 e at most, in perchlorates, where our DFT code's match a calculation with all the electrons."}, "notes": ["A Bader charge is not an oxidation state: in a salt it's usually smaller, and in an alloy it also counts how the atoms share the space.", "Our own script averages the atoms' charges, and gives any maximum of the density on a bond between two like atoms of a non-metal or metalloid to those atoms.", "Electrons between the atoms, as in an electride, count as an atom's unless the density has a maximum there.", "The values leave out spin–orbit coupling."], "values": {"mean_charges_e": {"Pd": 0.01, "Ag": 0.22, "Au": -0.16}, "mean_basin_volumes_Å3": {"Pd": 15.6, "Ag": 15.1, "Au": 17.8}}, "structure": {"cell": {"a": 12.134, "b": 4.004, "c": 6.351, "beta": 108.79}, "sites": [["Pd", "4i", 0.2222, 0, 0.337], ["Pd", "4i", 0.4432, 0, 0.6652], ["Ag", "4i", 0.3336, 0, 0.999], ["Au", "2a", 0, 0, 0], ["Au", "4i", 0.1123, 0, 0.662]], "relaxed_in": "r²SCAN", "starting_structure": "a calculated one from the Open Quantum Materials Database"}, "ground_state": {"method": "r²SCAN", "program": "our DFT code", "energy_above_hull_meV_per_atom": 4, "magnetic_order": "none"}, "run_times": {"this_property": ["Our DFT code, r²SCAN single point with Bader charges (9 atoms, 640 k-points): 17 s on 16 vCPUs (AMD EPYC)."]}}